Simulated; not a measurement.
{"formula": "RbNaTlF3", "space_group": "P2_1/m", "property": "effective masses", "method": {"name": "r²SCAN without spin–orbit coupling or phonons, as the bare bands' conductivity masses, averaged over each edge's carriers at 300 K", "program": "The DFT code and BoltzTraP2 26.3.1", "known_error": "In our tests against HSE06 with spin–orbit coupling, r²SCAN's mean masses were 8% off for the electrons of 12 semiconductors and 13% off for the holes of nine, which were mostly too light."}, "notes": ["A carrier's mass is the harmonic mean over directions.", "The distance to the next band is the least at one k-point, among the states within 0.1 eV of the edge.", "Spin–orbit coupling on its heavy atoms can change the masses markedly.", "Coordinates of k are in the reciprocal axes of the conventional cell.", "The remaining notes are on the crystal's structure and ground state.", "Without spin–orbit coupling, the gap in r²SCAN of a halide of Tl or Pb is typically about 10% too narrow.", "With spin–orbit coupling a gap in r²SCAN is usually too narrow, so it needn't be nearer the real one than the gap without."], "caution": "Some of these results are doubtful; see the notes after them.", "structure": {"cell": {"a": 7.231, "b": 3.493, "c": 9.989, "beta": 106.72}, "sites": [["Rb", "2e", 0.1814, 0.25, 0.1779], ["Na", "2e", 0.6685, 0.25, 0.0933], ["Tl", "2e", 0.317, 0.25, 0.592], ["F", "2e", 0.1282, 0.25, 0.8902], ["F", "2e", 0.5224, 0.25, 0.8598], ["F", "2e", 0.6525, 0.25, 0.5876]], "relaxed_in": "r²SCAN", "starting_structure": "a calculated one from the Alexandria database"}, "values": {"electron_mass_mₑ": 0.61, "electron_masses_by_direction_mₑ": {"along b": 0.23, "along a": 2.3, "normal to the ab plane": 42}, "electron_density_of_states_mass_mₑ": 3.1, "effective_density_of_conduction_states_at_300_K_per_cm3": 1.4e+20, "conduction_bottom_at": "near k = (0.49, 0.49, 0.01)", "distance_to_the_next_conduction_band_eV": 0.0, "hole_mass_mₑ": 2.2, "hole_masses_by_direction_mₑ": {"along b": 0.8, "at 4° from a": 10, "at 4° from the normal to the ab plane": 38}, "hole_density_of_states_mass_mₑ": 8.3, "effective_density_of_valence_states_at_300_K_per_cm3": 6e+20, "valence_top_at": "near k = (0.1, 0.44, −0.01)", "distance_to_the_next_valence_band_eV": 0.0}, "ground_state": {"method": "r²SCAN", "program": "dft", "energy_above_hull_meV_per_atom": 59, "magnetic_order": "none"}, "notes_on_the_results": {"notes": ["A check of the slopes at some points suggests that the interpolation makes the holes about 9% too light."]}, "run_times": {"this_property": ["r²SCAN single point with band energies, 5 runs (12 atoms, 48 k-points): from 8 s (bands at 244 k-points) to 12 s (bands at 320 k-points) on 16 vCPUs, summing to 52 s.", "r²SCAN single point with band energies, 2 runs (12 atoms, 48 k-points): 8 s (bands at 2 k-points) and 12 s (bands at 29 k-points) on 4 vCPUs (Intel Xeon).", "BoltzTraP2, band interpolation and Boltzmann transport (12 atoms, 4 bands, 544 irreducible k-points): 34 s on 4 vCPUs (AMD EPYC).", "Together these used 17 vCPU-minutes."]}}